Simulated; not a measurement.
{"formula": "Pa2NpO7", "space_group": "R-3m", "property": "Mössbauer parameters", "of": {"nucleus": "237Np"}, "method": {"name": "r²SCAN", "program": "dft", "known_error": "In our tests its isomer shifts missed 6 measured ones by 6 mm/s on average, of a range of 92."}, "notes": ["The parameters are for atoms at rest. They are calculated with harder PAW data than usual. Velocities are for the γ ray of 59.54 keV. The coupling is eQVzz, for the ground level's tabulated quadrupole moment Q of +3886 mb (Stone, IAEA, INDC(NDS)-0833, 2021).", "The isomer shift is against NpAl₂, from the density at the nucleus by a straight line that is fitted to the measured shifts of 6 sites. So few sites, of which only one is in a metal, make the known error itself unsure. The one of Np(VI) was missed by 16 mm/s when it was left out of the fit. We haven't compared this nucleus's calculated couplings with measured ones.", "Spin–orbit coupling is left out, which can move the gradients at and beside Pa and Np. In our tests it moved some heavy elements' by next to nothing, and Bi's in Bi₂Se₃ by over half.", "The gradients are those of the magnetic state, whose order, uneven filling of the orbitals or slight distortion can give a site a gradient or an asymmetry that the structure's symmetry forbids.", "The remaining notes are on the crystal's structure and ground state.", "Few compounds of Pa have been made, so a missing competing phase is likelier than usual.", "A partly filled 5f shell has several states in r²SCAN, and a calculation can end in one that is up to 0.1 eV per atom above the lowest, with another gap and another ranking of the magnetic orders.", "The ground state's moments on neptunium are the spins alone, without the orbital moments that spin–orbit coupling brings. The real moments on neptunium, and their order, may be quite different, or they may vanish.", "r²SCAN puts the filled 5f levels of neptunium too high and the empty ones too low, so the real gap may be much wider than r²SCAN's, as it was by 1.5 to 2 eV in our tests of three dioxides.", "r²SCAN can choose the wrong magnetic order, or give one to a crystal that really has none."], "caution": "The crystal's structure or ground state is in some doubt; see the notes after the results.", "values": {"sites": {"Np": {"isomer_shift_mm_per_s": -4, "quadrupole_coupling_mm_per_s": null}}}, "structure": {"cell": {"a": 3.865, "c": 31.356}, "sites": [["Pa", "6c", 0, 0, 0.4334], ["Np", "3a", 0, 0, 0], ["O", "3b", 0, 0, 0.5], ["O", "6c", 0, 0, 0.0733], ["O", "6c", 0, 0, 0.2211], ["O", "6c", 0, 0, 0.3584]], "relaxed_in": "r²SCAN", "starting_structure": "a calculated one from the Alexandria database"}, "ground_state": {"method": "r²SCAN", "program": "dft", "energy_above_hull_meV_per_atom": 1, "magnetic_order": "ferromagnetic", "kind_of_order_is_decided_in_this_method": false}, "notes_on_the_results": {"notes": ["At Np the calculation gives a quadrupole coupling eQVzz of −17.25 mm/s, from Vzz = −8.81 along c (towards a neighbouring O) and η = 0, with Vzz in 10²¹ V/m².", "No quadrupole coupling is given as a value, since the f shell may be partly filled, and this calculation can't be relied on for which of its orbitals are filled.", "No hyperfine field is given, since at Np it usually comes mostly from the 5f electrons' orbital moment, which needs spin–orbit coupling.", "The remaining notes are on the crystal's structure and ground state.", "The magnetic order is undecided, since the lowest states are too close to rank with confidence."]}, "run_times": {"this_property": ["r²SCAN single point with electric field gradients (10 atoms, 392 k-points, spin-polarised, 800 eV cutoff): 3.1 min on 4 vCPUs (Intel Xeon)."]}}